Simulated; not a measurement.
{"formula": "Sc3Ni2CuZn3", "space_group": "P-62m", "property": "optical response and colour of a metal", "method": {"name": "r²SCAN", "program": "dft", "known_error": "In our tests on 21 metals, its reflectance near 633 nm missed the measured one by 4 percentage points in the median, but by 19 to 28 in copper, TiN and AuAl₂, and in an earlier test by 38 in VN."}, "notes": ["The spectrum is that of independent particles, without local fields or spin–orbit coupling. The free electrons' damping isn't calculated, but taken as 0.1 eV. The transitions between bands are smeared by 0.1 eV, and their lifetimes, which would smooth peaks and dips, are left out.", "A reflectance is a flat surface's at normal incidence, and the colour is that of its mirror reflection in daylight. They and ε are means over polarisations. The film is free-standing and has that mean ε, and the sunlight is AM1.5G. The sphere is far smaller than the wavelength, and a value for a range is a mean over photon energy. The dip is the lowest clear local minimum from 390 to 750 nm, and its place is only rough.", "The lowest plasmon is taken as the first energy at which ε₁ rises through zero with an ε₂ under 2, or under 5 if that zero is sharp. The strongest peak of energy loss can lie far higher. Over 8 eV ε₁ often grazes zero, so the plasmon can be many eV wide, and another zero could have counted. Its energy hasn't been tested against measurement."], "structure": {"cell": {"a": 6.892, "c": 3.393}, "sites": [["Sc", "3f", 0.411, 0, 0], ["Ni", "2d", "1/3", "2/3", 0.5], ["Cu", "1a", 0, 0, 0], ["Zn", "3g", 0.7404, 0, 0.5]], "relaxed_in": "r²SCAN", "starting_structure": "a calculated one from the Open Quantum Materials Database"}, "values": {"unscreened_plasma_energy_of_free_electrons_eV": 4.51, "least_unscreened_plasma_energy_over_polarisations_eV": 3.9, "polarisation_of_plasmon_and_onset": "along c", "lowest_plasmon_eV": 13.4, "interband_onset_eV": null, "reflectance_percent": {"450 nm": 56, "550 nm": 58, "633 nm": 54, "650 nm": 54}, "permittivity_at_633_nm": {"ε1": -0.5, "ε2": 19}, "dip_in_reflectance": {"wavelength_nm": 700, "reflectance_percent": 52}, "interband_ε2": {"0.5 eV": 79, "0.75 eV": 57, "1 eV": 33, "1.25 eV": 25, "1.5 eV": 16, "2 eV": 19, "3 eV": 12, "5 eV": 8.2}, "plasmonic_quality_−ε1/ε2_at_633_nm": 0.03, "colour_CIELAB": {"L*": 80, "a*": -2, "b*": 1, "C*": 2}, "sunlight_absorbed_by_an_opaque_piece_percent": 36, "daylight_through_a_10_nm_film_percent": 23, "width_of_hyperbolic_range_eV": 0.0, "absorption_of_a_small_sphere_in_water_um2_per_um3": {"400 to 700 nm": 17, "700 to 1350 nm": 6.0}, "mean_interband_ε2_from_800_to_2500_nm": 40}, "ground_state": {"method": "r²SCAN", "program": "dft", "energy_above_hull_meV_per_atom": 15, "magnetic_order": "none"}, "notes_on_the_results": {"notes": ["The free electrons' plasma energy is 4.51 eV (3.9 across c and 5.5 along c). The plasmon is given for light polarised along c, where the crystal conducts best. With the transitions between bands, the lowest plasmon lies at 13.40 eV, where that polarisation's ε₁ rises through zero and ε₂, with the free electrons' part, is 0.59.", "Up to 8 eV, the mean ε₂ of the transitions between bands has local peaks of 21 at 2.1 eV, 8.2 at 5.0 eV and 4.2 at 7.2 eV. For light polarised along c, the ε₂ of the transitions between bands is already over 1 at 0.3 eV, the lowest energy that is looked at, so no onset is given. A clear window, in which it stays under 1 just above the plasmon, is looked for only where the plasmon lies under 5 eV.", "At 633 nm, by axis, ε is 1.2 + 21i across c and −3.9 + 15i along c.", "Between 0.5 and 5 eV, a small sphere of it in water absorbs with its most prominent peak at 4.40 eV, where its cross-section for each volume is 71 μm² per μm³ and ε is −1.7 + 5.9i for the polarisation that absorbs most. The sphere's plasmon needs ε₁ near −3.5 and a small ε₂.", "From 1.72 eV to 2.04 eV, ε₁ is negative for one polarisation and positive for another, and that is the widest of several such stretches. But to count as hyperbolic it has to be larger in size than ε₂ in both, and no such range is 0.05 eV wide. Within that stretch it comes nearest at 1.80 eV, where ε is 1.9 + 18i across c and −4.9 + 13i along c."]}, "run_times": {"this_property": ["r²SCAN single point with independent-particle optics (9 atoms, 637 k-points, 133 bands, k·p interpolation between the k-points): 91 s on 4 vCPUs (AMD EPYC)."]}}